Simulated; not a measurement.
{"stack": "Al₂O₃ on As-terminated In₀.₅Ga₀.₅As(001)", "model": "The clean cell has 247 atoms and is 11.8 × 11.7 Å in the plane. It repeats 20 Å of In₀.₅Ga₀.₅As and 12 Å of amorphous Al₂O₃, with no vacuum. The cell is a periodic stack of 20 Å of In₀.₅Ga₀.₅As(001), at its own r²SCAN lattice in the plane, and 12 Å of amorphous Al₂O₃, of about 3.2 g/cm³. The alloy is ordered, with In and Ga in alternate planes that are normal to the interface. The channel's two faces have 13 As–Al and 4 As–H bonds, and 4 As–As between their own atoms. The film has just enough oxygen to close every shell. The learned potentials NEP89 and PET-MAD melted the film and cooled it over about 110 ps, with restraints that kept the faces' chosen bonds, the layers and a small dipole, and kept it from crystallising. It was chosen from several such quenches for a clean gap and a weak field in the channel, in r²SCAN. r²SCAN made and undid 12 defects in it, to let it settle, and relaxed its atoms and its period. A real interface has many local structures, and this is only one model. Its faces' As was allowed to bond to the film's metal but not to O, which sets a large dipole. Seven As atoms there are threefold. In HSE06 the film's bands, and probably its defects' levels with them, lie 1.7 eV lower against the channel than on a cation-terminated (001) face, and the barrier for electrons is 1.1 eV in place of 2.8. Measured barriers are nearer the latter.", "method": "Plane-wave PAW DFT, with waves that fade out about a cutoff of 510 eV and end at 561, the one k-point (¼, ¼, ¼) and 0.01 eV of Gaussian smearing. The meta-GGA r²SCAN and the screened hybrid HSE06 each relaxed all the atoms, at a fixed lattice. A layer's band edges are calculated apart, in the same functional on a k-mesh, and lined up by the potential at its inner atoms. They are the bulk material's, and lack a thin layer's confinement, though a monolayer's are those of the lone sheet. A crystal's have r²SCAN's shift from spin–orbit coupling, which nothing else has, and a glass's lie in the tails of its bands. The edges of In₀.₅Ga₀.₅As are its own crystal's, unstrained, over the whole zone and with r²SCAN's shift from spin–orbit coupling. The edges of amorphous Al₂O₃ are the mean highest filled and lowest empty levels of 6 bulk cells of about 110 atoms. They lie in its bands' tails, lack spin–orbit coupling, and in HSE06 scatter by 0.16 and 0.10 eV. Learned potentials quenched those cells, which were picked from more for a low energy and a wide gap, and DFT relaxed them.", "known_errors": "Against 36 measured valence offsets at insulators, HSE06 was 0.73 eV off on average (36% of their size), mostly too low. That missed our marks, but beat predicting no change between like cases. Against 21 measured barriers for electrons, counted from either edge of the channel, HSE06 was 0.62 eV off on average (19% of their size). That missed our marks, but beat predicting no change between like cases. Laboratories differ by over 1 eV on several of these pairs, and many samples have an interlayer that these stacks lack. This stack's HSE06 barrier for holes from In₀.₅Ga₀.₅As into amorphous Al₂O₃, as a mean over its interfaces, is 1.17 eV (44%) over one laboratory's measurement. This stack's HSE06 barrier for electrons from the valence edge of In₀.₅Ga₀.₅As into amorphous Al₂O₃, as a mean over its interfaces, is 1.76 eV (52%) under the median of 2 laboratories' measurements. So small an interface with a glass has a dipole of its own: over the unstrained models of SiO₂ on Si(001), HSE06's barrier for holes runs from 3.4 to 4.1 eV, a range of 18%. G₀W₀'s edges aren't shown to be better than the hybrids'. It has no vertex terms or vibrations, its gap of Si is 1.41 eV, or 26% over the 1.12 measured at room temperature, and a start from r²SCAN made seven crystals' gaps 6 to 15% narrower.", "band_offsets": [{"at": "interface 1, the upper As-terminated (001) face of In₀.₅Ga₀.₅As under Al₂O₃", "from": "In₀.₅Ga₀.₅As", "into": "amorphous Al₂O₃", "barrier for holes, eV": {"HSE06": 4.07, "HISS": 4.67, "TASK": 3.77, "r²SCAN": 3.41}, "barrier for electrons, eV": {"HSE06": 0.85, "HISS": 0.99, "TASK": 1.52, "r²SCAN": 0.77}}, {"at": "interface 2, the lower As-terminated (001) face of In₀.₅Ga₀.₅As under Al₂O₃", "from": "In₀.₅Ga₀.₅As", "into": "amorphous Al₂O₃", "barrier for holes, eV": {"HSE06": 3.58, "HISS": 4.18, "TASK": 3.31, "r²SCAN": 2.95}, "barrier for electrons, eV": {"HSE06": 1.34, "HISS": 1.49, "TASK": 1.98, "r²SCAN": 1.23}}], "layers": [{"material": "In₀.₅Ga₀.₅As", "heights_angstrom": [-0.8, 18.9], "bulk_gap_eV": {"HSE06": 0.52, "HISS": 0.84, "TASK": 0.83, "r²SCAN": 0.19}, "the edges' shifts by G₀W₀ from HSE06, in the bulk crystal, eV": {"valence": -0.53, "conduction": -0.38}, "HSE06's slope of an electron's energy along z, eV/nm, by a fit that is drawn towards zero where the sites scatter": 0.01}, {"material": "amorphous Al₂O₃", "heights_angstrom": [18.9, 30.5], "bulk_gap_eV": {"HSE06": 5.44, "HISS": 6.51, "TASK": 6.12, "r²SCAN": 4.37}, "HSE06's slope of an electron's energy along z, eV/nm, by a fit that is drawn towards zero where the sites scatter": 0.4}], "this_cell's_own_gap_at_its_k_point_eV": {"HSE06": 1.62, "HISS": 1.86, "TASK": 1.71, "r²SCAN": 1.24}, "structure_in_HSE06": {"lattice_angstrom": [[11.849, 0.0, 0.0], [0.0, 11.745, 0.0], [-0.517, -0.471, 31.256]], "symbols": ["As", "As", "As", "As", "As", "As", "As", "As", "In", "Ga", "In", "Ga", "In", "Ga", "In", "Ga", "As", "As", "As", "As", "As", "As", "As", "As", "In", "Ga", "In", "Ga", "In", "Ga", "In", "Ga", "As", "As", "As", "As", "As", "As", "As", "As", "In", "Ga", "In", "Ga", "In", "Ga", "In", "Ga", "As", "As", "As", "As", "As", "As", "As", "As", "In", "Ga", "In", "Ga", "In", "Ga", "In", "Ga", "As", "As", "As", "As", "As", "As", "As", "As", "In", "Ga", "In", "Ga", "In", "Ga", "In", "Ga", "As", "As", "As", "As", "As", "As", "As", "As", "In", "Ga", "In", "Ga", "In", "Ga", "In", "Ga", "As", "As", "As", "As", "As", "As", "As", "As", "H", "H", "H", "H", "Al", "O", "Al", "O", "Al", "Al", "Al", "O", "Al", "Al", "Al", "O", "O", "Al", "Al", "Al", "O", "O", "O", "O", "Al", "Al", "O", "O", "O", "O", "Al", "O", "O", "Al", "O", "O", "O", "Al", "O", "Al", "O", "Al", "Al", "O", "O", "Al", "O", "Al", "O", "O", "Al", "O", "Al", "Al", "O", "O", "Al", "Al", "O", "O", "Al", "Al", "O", "O", "Al", "O", "Al", "O", "Al", "O", "O", "O", "O", "Al", "Al", "Al", "O", "Al", "O", "Al", "Al", "O", "O", "Al", "Al", "Al", "O", "Al", "O", "Al", "O", "Al", "O", "O", "Al", "Al", "O", "O", "O", "O", "O", "O", "O", "O", "O", "Al", "O", "O", "Al", "O", "O", "Al", "O", "Al", "O", "O", "O", "O", "Al", "O", "Al", "O", "O", "O", "O", "Al", "O", "O", "Al", "Al", "Al", "Al", "O", "O", "O", "Al", "O", "O", "O", "O", "Al", "O", "O"], "positions_angstrom": [[0.93, 0.74, 0.22], [4.15, 4.71, 0.2], [0.66, 6.5, 0.49], [3.46, 9.34, 0.64], [7.95, 2.08, 0.24], [10.65, 4.83, 0.39], [8.12, 7.74, 0.27], [9.6, 9.69, 0.65], [-0.04, 2.76, 1.56], [2.66, -0.28, 1.6], [-0.16, 8.61, 1.88], [2.63, 5.72, 1.89], [5.72, 2.94, 1.68], [8.52, 0.0, 1.75], [5.79, 8.73, 1.56], [9.01, 5.93, 1.86], [1.42, 4.12, 3.29], [4.11, 1.3, 3.01], [1.39, 10.13, 3.3], [4.19, 7.19, 3.18], [7.38, 4.41, 3.11], [10.09, 1.39, 3.11], [7.25, 10.17, 3.21], [10.14, 7.28, 3.51], [-0.26, -0.13, 4.67], [2.85, 2.72, 4.67], [-0.13, 5.64, 4.78], [2.81, 8.64, 4.67], [5.66, -0.08, 4.64], [8.69, 2.83, 4.58], [5.72, 5.72, 4.69], [8.65, 8.75, 4.77], [1.42, 1.29, 6.13], [4.17, 4.2, 6.16], [1.45, 7.19, 6.17], [4.13, 10.15, 6.14], [7.32, 1.36, 6.08], [10.03, 4.23, 6.16], [7.28, 7.23, 6.16], [10.04, 10.18, 6.2], [-0.17, 2.78, 7.6], [2.76, -0.16, 7.63], [-0.18, 8.66, 7.62], [2.8, 5.7, 7.6], [5.77, 2.77, 7.65], [8.67, -0.09, 7.6], [5.72, 8.7, 7.65], [8.67, 5.75, 7.6], [1.4, 4.27, 9.07], [4.15, 1.3, 9.1], [1.4, 10.13, 9.1], [4.13, 7.18, 9.07], [7.32, 4.29, 9.1], [10.06, 1.33, 9.07], [7.33, 10.18, 9.09], [10.05, 7.2, 9.09], [-0.2, -0.13, 10.55], [2.78, 2.81, 10.53], [-0.22, 5.71, 10.55], [2.77, 8.62, 10.55], [5.75, -0.13, 10.61], [8.72, 2.82, 10.52], [5.7, 5.74, 10.58], [8.69, 8.71, 10.56], [1.38, 1.38, 11.99], [4.13, 4.24, 12.06], [1.36, 7.17, 12.01], [4.18, 10.05, 11.99], [7.36, 1.41, 12.02], [10.08, 4.21, 12.05], [7.3, 7.23, 12.01], [10.08, 10.16, 12.05], [-0.17, 2.79, 13.6], [2.79, -0.15, 13.31], [-0.19, 8.66, 13.51], [2.67, 5.67, 13.49], [5.79, 2.84, 13.56], [8.76, -0.02, 13.49], [5.75, 8.64, 13.6], [8.65, 5.71, 13.4], [1.38, 4.25, 15.14], [4.14, 1.25, 14.8], [1.43, 10.25, 14.82], [4.01, 7.12, 14.94], [7.31, 4.42, 15.06], [10.13, 1.34, 15.15], [7.4, 10.28, 14.9], [9.97, 7.14, 14.87], [-0.08, -0.22, 16.61], [2.77, 2.53, 16.41], [-0.33, 5.79, 16.49], [2.85, 8.87, 16.28], [5.62, -0.2, 16.37], [8.7, 2.94, 16.47], [5.51, 5.72, 16.58], [8.78, 8.79, 16.31], [2.13, 0.58, 17.79], [4.57, 3.51, 17.76], [0.74, 7.99, 17.49], [4.68, 9.6, 17.87], [7.32, 1.36, 17.77], [9.99, 4.51, 18.25], [6.57, 7.98, 17.51], [10.64, 9.48, 17.91], [1.06, 7.7, 18.94], [8.43, 0.33, 17.73], [4.74, 5.27, 31.65], [9.49, 9.44, 30.48], [16.49, 1.94, 24.43], [-0.01, 1.4, 25.0], [-3.4, 6.86, 29.1], [6.9, 2.02, 28.42], [13.42, 1.06, 20.08], [8.64, -6.02, 19.98], [-6.17, 2.35, 29.69], [-2.71, 2.34, 20.52], [-6.22, 10.83, 20.62], [11.77, -6.02, 29.34], [4.15, -15.16, 22.01], [21.72, 3.45, 26.45], [-0.49, 4.1, 28.67], [9.53, -10.08, 26.61], [7.48, -10.26, 24.02], [12.99, -2.19, 27.34], [8.32, 16.6, 24.38], [6.82, 4.1, 26.75], [16.31, 1.34, 28.89], [3.83, 5.17, 20.56], [15.45, 16.36, 25.8], [1.56, 0.46, 29.35], [-10.06, -3.3, 28.65], [8.75, 4.97, 21.6], [3.51, -7.89, 27.45], [15.62, -1.77, 24.85], [3.01, 3.96, 19.45], [-0.7, -2.49, 27.27], [7.09, 7.05, 24.24], [6.68, -7.11, 25.1], [22.35, 12.5, 22.28], [1.24, 7.3, 24.08], [16.96, 17.22, 25.26], [-5.09, 4.85, 28.34], [-1.74, 3.01, 23.67], [16.61, -0.53, 28.64], [6.94, 9.62, 20.19], [15.35, 2.03, 27.53], [8.0, -10.94, 29.2], [6.1, 14.54, 20.71], [-4.74, -1.5, 26.59], [2.58, 8.57, 24.56], [-6.39, 7.52, 21.09], [5.21, 7.62, 28.05], [1.41, 4.67, 19.76], [-5.6, 5.13, 22.4], [9.73, 10.86, 23.22], [-1.5, -4.99, 28.83], [7.93, 5.9, 22.92], [21.19, 3.33, 22.02], [12.33, 11.12, 28.37], [4.71, 9.16, 28.78], [5.32, -1.9, 25.99], [11.69, 15.5, 19.87], [15.69, 6.52, 28.25], [-2.8, -2.3, 24.52], [26.73, 11.45, 25.67], [21.82, -7.45, 24.9], [8.41, -3.28, 28.38], [9.27, 7.17, 22.99], [9.7, 3.71, 28.3], [14.49, -4.22, 21.41], [6.92, -3.89, 19.91], [4.42, 2.66, 22.5], [-1.25, -4.19, 27.24], [11.41, 10.73, 23.82], [5.43, 4.1, 29.21], [6.59, 6.58, 28.43], [1.86, 2.13, 28.61], [-6.46, 7.18, 24.78], [4.51, 1.97, 20.76], [17.33, 17.5, 20.88], [2.47, 1.3, 26.28], [10.64, -0.92, 27.99], [0.31, 6.71, 26.91], [14.57, 14.94, 22.73], [1.09, -3.89, 22.39], [0.0, 1.97, 19.97], [24.95, 2.43, 23.3], [3.62, -6.86, 28.97], [11.42, -9.89, 23.33], [0.64, 10.4, 22.37], [8.78, -4.25, 20.4], [20.65, -4.03, 24.62], [9.38, 1.94, 28.37], [1.54, 2.39, 25.2], [4.11, 7.73, 23.72], [11.73, -12.03, 25.4], [2.99, -0.71, 29.19], [-0.7, 3.87, 21.59], [4.8, 10.98, 23.58], [2.14, -5.9, 21.05], [4.52, 0.36, 20.32], [6.13, -1.73, 24.37], [7.9, 1.67, 25.81], [6.12, 3.16, 24.31], [18.4, -0.57, 29.0], [1.0, 3.68, 26.23], [10.34, 0.05, 26.48], [16.27, -12.38, 26.87], [-2.27, 6.99, 25.95], [21.69, 8.26, 21.66], [-0.39, 5.17, 24.32], [5.9, 12.5, 23.75], [6.19, 3.33, 22.46], [2.75, 14.25, 20.66], [13.85, 4.77, 22.5], [6.56, 2.34, 26.76], [-0.31, 8.89, 21.85], [3.07, -2.47, 29.58], [-4.05, -9.19, 22.65], [7.13, 0.17, 20.95], [3.23, 15.04, 24.61], [12.98, -0.12, 21.28], [-1.45, 12.8, 20.5], [2.23, -15.05, 26.31], [8.33, 10.68, 20.52], [8.47, 0.03, 24.02], [8.47, 4.91, 28.75], [1.93, 9.4, 23.03], [12.25, -5.36, 21.6], [12.05, 16.73, 22.63], [13.54, 5.29, 28.7], [4.74, 10.04, 22.02], [7.7, -1.73, 28.25], [0.82, 6.09, 25.32], [-4.14, -1.29, 24.96], [7.47, 1.75, 20.19], [2.48, 5.9, 25.94], [4.95, 1.98, 26.26], [3.54, 0.52, 24.12], [2.15, 6.98, 27.47], [9.06, -0.63, 28.71], [-6.52, -3.66, 26.31], [9.14, 9.88, 21.88], [1.36, 10.74, 25.93], [1.12, 3.65, 27.97], [18.73, -5.84, 19.83], [-2.25, -0.23, 19.74]]}, "run_times": ["r²SCAN relaxation (247 atoms): 162 s on 16 vCPUs (AMD EPYC).", "r²SCAN single point with a search for lower states in the DFT code (247 atoms): 108 s on 32 vCPUs (AMD EPYC).", "HSE06 relaxation (247 atoms): 280 s on 32 vCPUs (AMD EPYC).", "HSE06 single point with a search for lower states in the DFT code (247 atoms): 54 s on one H200.", "HISS single point with a search for lower states in the DFT code (247 atoms): 81 s on one H200.", "TASK single point with a search for lower states in the DFT code (247 atoms): 102 s on 32 vCPUs (AMD EPYC)."]}